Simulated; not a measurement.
{"formula": "ZnSe", "space_group": "P6_3mc", "property": "surface energy and band edges", "of": {"face": "(2 1 -3 0)", "termination": "ZnSe, with ZnSe at 0.44 Å beneath it as cut"}, "method": {"name": "r²SCAN on a slab, with HSE06 for the band edges that are marked so", "program": "dft", "known_error": "In our tests on ten faces, ionisation energies were on average 0.4 eV off in HSE06 and 0.8 in r²SCAN, and up to 1.1 and 1.7 too low (MgO), and seven faces' affinities 0.3 and 0.4 eV off on average, and up to 0.9 and 1.2; the surface energy is untested."}, "notes": ["The cut breaks 8.6 Zn–Se (2.45 Å) bonds per nm², for the two new faces together.", "The slab is bare and stoichiometric. A learned potential (PET-OMat) chose its cut and starting positions, from which r²SCAN relaxed it, with its middle held. A reconstruction may have been missed.", "The remaining notes are on the crystal's structure and ground state.", "The gap in r²SCAN is typically 20 to 30% too narrow, by our tests."], "values": {"surface_energy_J_per_m2": 0.39, "ionisation_energy_eV": 5.9, "electron_affinity_eV": 3.98, "ionisation_energy_hse06_eV": 6.25, "electron_affinity_hse06_eV": 3.79, "gap_at_face_eV": 1.92, "tensile_surface_stress_averaged_over_directions_N_per_m": 0.2, "outer_atoms_move_out_from_slab_middle_A": {"Zn": -0.56, "Se": 0.13}}, "measured": ["Measured on ZnSe (F-43m): electron affinity 4.09 eV (approximate value).", "Measured on ZnSe (cubic, F-43m): electron affinity 4.09 eV.", "Measured on ZnSe (F-43m): ionisation energy 6.7 eV (sum of band gap and electron affinity).", "Measured on ZnSe (F-43m): ionisation energy 6.82 eV (vacuum-cleaved surface).", "Measured on ZnSe (F-43m): ionisation energy 6.7 eV (approximate).", "Measured on ZnSe (F-43m): surface energy 0.6 J/m² ((110) face, fracture energy, fracture experiments)."], "structure": {"cell": {"a": 4, "c": 6.57}, "sites": [["Zn", "2b", "1/3", "2/3", 0], ["Se", "2b", "1/3", "2/3", 0.374]], "relaxed_in": "r²SCAN", "starting_structure": "a measured one from the Crystallography Open Database", "slab": {"atoms": 48, "thickness_A": 15.7, "surface_cell": {"a": 6.57, "b": 10.58, "gamma": 90.0}}}, "ground_state": {"method": "r²SCAN", "program": "dft", "energy_above_hull_meV_per_atom": 0, "magnetic_order": "none"}, "run_times": {"this_property": ["The learned potential PET-OMat, first guess at the structure, which DFT may not use (4 atoms): 8 s on 4 vCPUs (Intel Xeon).", "The learned potential PET-OMat, screening and relaxations of candidate slabs, 3 runs (at most 128 atoms): from 30 s (1 face) to 2.8 min (12 faces) on 16 vCPUs (AMD EPYC), summing to 3.9 min.", "r²SCAN relaxation in a fixed cell, 5 runs (cell with vacuum): from 16 s (28 atoms, 9 k-points, 3 steps) to 38 s (48 atoms, 6 k-points, 4 steps) on 16 vCPUs (AMD EPYC), summing to 1.9 min.", "r²SCAN relaxation in a fixed cell (16 atoms, 12 k-points, cell with vacuum, 4 steps): 20 s on 4 vCPUs (AMD EPYC).", "r²SCAN single point, 10 runs: from 7 s (4 atoms, 144 k-points) to 61 s (32 atoms, 8 k-points, cell with vacuum) on 4 vCPUs (AMD EPYC), summing to 4.3 min.", "r²SCAN single point, 2 runs (cell with vacuum): 25 s (40 atoms, 12 k-points) and 37 s (48 atoms, 8 k-points) on 16 vCPUs (AMD EPYC).", "r²SCAN single point with band energies, 3 runs (cell with vacuum): from 37 s (24 atoms, 20 k-points, bands at 26 k-points) to 64 s (48 atoms, 8 k-points, bands at 14 k-points) on 16 vCPUs (AMD EPYC), summing to 2.5 min.", "r²SCAN single point with band energies, 2 runs (4 atoms, bands at 1 k-point): 4 s (100 k-points) and 5 s (144 k-points) on 4 vCPUs (AMD EPYC).", "HSE06 single point (4 atoms, 144 k-points): 10 s on 16 vCPUs (AMD EPYC).", "HSE06 single point, 3 runs (cell with vacuum): from 69 s (16 atoms, 6 k-points) to 13 min (32 atoms, 4 k-points) on 16 vCPUs (AMD EPYC), summing to 19 min.", "Together these used 7.9 vCPU-hours.", "These runs were for 3 cuts of its faces together."]}}